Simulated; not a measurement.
{"formula": "Ca2ZrPt7P3", "space_group": "I-4m2", "property": "optical response and colour of a metal", "method": {"name": "r²SCAN", "program": "dft", "known_error": "In our tests on 21 metals, its reflectance near 633 nm missed the measured one by 4 percentage points in the median, but by 19 to 28 in copper, TiN and AuAl₂, and in an earlier test by 38 in VN."}, "notes": ["The spectrum is that of independent particles, without local fields or spin–orbit coupling. The free electrons' damping isn't calculated, but taken as 0.1 eV. The transitions between bands are smeared by 0.1 eV, and their lifetimes, which would smooth peaks and dips, are left out.", "A reflectance is a flat surface's at normal incidence, and the colour is that of its mirror reflection in daylight. They and ε are means over polarisations. The film is free-standing and has that mean ε, and the sunlight is AM1.5G. The sphere is far smaller than the wavelength, and a value for a range is a mean over photon energy.", "The lowest plasmon is taken as the first energy at which ε₁ rises through zero with an ε₂ under 2, or under 5 if that zero is sharp. The strongest peak of energy loss can lie far higher. Over 8 eV ε₁ often grazes zero, so the plasmon can be many eV wide, and another zero could have counted. Its energy hasn't been tested against measurement."], "structure": {"cell": {"a": 4.058, "c": 27.242}, "sites": [["Ca", "4e", 0, 0, 0.1681], ["Zr", "2a", 0, 0, 0], ["Pt", "2b", 0, 0, 0.5], ["Pt", "4e", 0, 0, 0.2919], ["Pt", "4f", 0, 0.5, 0.0732], ["Pt", "4f", 0, 0.5, 0.5743], ["P", "2c", 0, 0.5, 0.25], ["P", "4e", 0, 0, 0.3761]], "relaxed_in": "r²SCAN", "starting_structure": "a guess, made by putting other elements into another crystal's structure, and relaxing or resizing it with learned potentials"}, "values": {"unscreened_plasma_energy_of_free_electrons_eV": 2.86, "least_unscreened_plasma_energy_over_polarisations_eV": 2.06, "polarisation_of_plasmon_and_onset": "across c", "lowest_plasmon_eV": 14.54, "interband_onset_eV": null, "reflectance_percent": {"450 nm": 46, "550 nm": 51, "633 nm": 52, "650 nm": 53}, "permittivity_at_633_nm": {"ε1": 1.7, "ε2": 20}, "interband_ε2": {"0.5 eV": 25, "0.75 eV": 27, "1 eV": 33, "1.25 eV": 29, "1.5 eV": 32, "2 eV": 19, "3 eV": 14, "5 eV": 8.8}, "colour_CIELAB": {"L*": 76, "a*": 2, "b*": 4, "C*": 5}, "sunlight_absorbed_by_an_opaque_piece_percent": 47, "daylight_through_a_10_nm_film_percent": 27, "width_of_hyperbolic_range_eV": 0.0, "absorption_of_a_small_sphere_in_water_um2_per_um3": {"400 to 700 nm": 15, "700 to 1350 nm": 4.4}, "mean_interband_ε2_from_800_to_2500_nm": 29}, "ground_state": {"method": "r²SCAN", "program": "dft", "energy_above_hull_meV_per_atom": 0, "magnetic_order": "none"}, "notes_on_the_results": {"notes": ["The free electrons' plasma energy is 2.86 eV (3.2 across c and 2.1 along c). The plasmon is given for light polarised across c, where the crystal conducts best. That polarisation's ε₁ first rises through zero at 0.58 eV, but with an ε₂ of 28 that is too damped to count as a plasmon. The lowest zero that is sharp, or has little loss, is the plasmon at 14.54 eV.", "Up to 8 eV, the mean ε₂ of the transitions between bands has local peaks of 36 at 0.9 eV and 34 at 1.4 eV. For light polarised across c, the ε₂ of the transitions between bands is already over 1 at 0.3 eV, the lowest energy that is looked at, so no onset is given. A clear window, in which it stays under 1 just above the plasmon, is looked for only where the plasmon lies under 5 eV.", "At 633 nm, depending on the polarisation, it reflects 53% across c and 49% along c, a contrast of 4 points.", "The absorption of a small sphere of it in water has no strong, clear peak between 0.5 and 5 eV, but rises to 52 μm² per μm³ by 5 eV. The sphere's plasmon needs ε₁ near −3.5 and a small ε₂.", "From 6.77 eV to 7.90 eV, ε₁ is negative for one polarisation and positive for another, and that is the widest of several such stretches. But to count as hyperbolic it has to be larger in size than ε₂ in both, and no such range is 0.05 eV wide. Within that stretch it comes nearest at 7.28 eV, where ε is 0.95 + 5.3i across c and −1.1 + 6.2i along c."]}, "run_times": {"this_property": ["r²SCAN single point with independent-particle optics (13 atoms, 256 k-points, 128-point k-mesh for the optics, 206 bands, k·p interpolation between the k-points): 2.6 min on 4 vCPUs (AMD EPYC)."]}}